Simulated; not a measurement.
{"formula": "Mg2HfSnN4", "space_group": "P2/m", "property": "elastic stiffness", "method": {"name": "r²SCAN, from the stresses under strains of about 1% with the atoms relaxed, at 0 K", "program": "dft", "known_error": "In our tests of r²SCAN on semiconductors and insulators without moments, the bulk modulus was typically 6% from the measured one (167 crystals), and the shear modulus 4%, mostly too high (57)."}, "notes": ["The constants are the independent ones, in Voigt's notation, with x along a and y in the plane of a and b.", "The first three moduli are a polycrystal's, as Hill's means of Reuss's and Voigt's bounds, and they give the sound speeds and the Debye temperature. The hydrostatic bulk modulus is a single crystal's, in the limit of zero pressure. The minimum conductivity is Cahill's estimate of what vibrations alone would carry in the same solid fully disordered, at high temperature, and isn't the crystal's.", "An elastically stable crystal can still have unstable vibrations.", "The values leave out spin–orbit coupling.", "The remaining notes are on the crystal's structure and ground state.", "The gap in r²SCAN is typically 20 to 30% too narrow, by our tests."], "structure": {"cell": {"a": 5.483, "b": 3.174, "c": 5.492, "beta": 109.88}, "sites": [["Mg", "1a", 0, 0, 0], ["Mg", "1e", 0.5, 0.5, 0], ["Hf", "1f", 0, 0.5, 0.5], ["Sn", "1g", 0.5, 0, 0.5], ["N", "2m", 0.2412, 0, 0.7411], ["N", "2n", 0.2554, 0.5, 0.2601]], "relaxed_in": "r²SCAN", "starting_structure": "a calculated one from the Alexandria database"}, "values": {"bulk_modulus_GPa": 185, "shear_modulus_GPa": 130, "young_modulus_GPa": 316, "poisson_ratio": 0.22, "elastically_stable": true, "elastic_constants_GPa": {"C11": 398, "C12": 102, "C13": 67.9, "C22": 444, "C23": 58.3, "C33": 375, "C44": 107, "C55": 106, "C66": 149, "C15": 37.8, "C25": -40.0, "C35": 0.1, "C46": -38.3}, "density_g_per_cm3": 7.42, "hydrostatic_bulk_modulus_GPa": 184, "bulk_modulus_bounds_GPa": [184, 186], "shear_modulus_bounds_GPa": [122, 138], "universal_anisotropy_index": 0.67, "bulk_over_shear_modulus": 1.42, "young_moduli_along_x_y_z_GPa": [345, 390, 360], "linear_compressibilities_along_x_y_z_per_TPa": [1.75, 1.57, 2.1], "longitudinal_sound_speed_km_per_s": 6.95, "transverse_sound_speed_km_per_s": 4.19, "mean_sound_speed_km_per_s": 4.63, "debye_temperature_K": 616, "minimum_lattice_thermal_conductivity_W_per_m_K": 1.7}, "ground_state": {"method": "r²SCAN", "program": "dft", "energy_above_hull_meV_per_atom": 82, "magnetic_order": "none"}, "run_times": {"this_property": ["r²SCAN relaxation in a fixed cell for the elastic constants, 8 runs (8 atoms, 224 k-points): from 5 s (4 steps) to 17 s (3 steps) on 16 vCPUs, summing to 83 s."]}}